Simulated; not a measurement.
{"formula": "La3Rh2Si4", "space_group": "C2/m", "property": "relaxed structure and formation energy", "method": {"name": "r²SCAN", "program": "dft", "known_error": "On alloys and other crystals with few anions or none in our tests, it missed measured formation enthalpies by 0.05 eV per atom and volumes by 1.5% on average. Its competing phases and elements may have used any of our builds. Put on one zero, their energies agreed within 0.13 meV per atom in nine of ten, but about one magnetic run in fifty ended in another state."}, "notes": ["A learned potential took the relaxation's first steps, and DFT finished it. No distortion of lower symmetry was looked for, except any that an order of spins or orbitals brings, so the crystal may be unstable against one.", "The hull is built from a list of measured and predicted phases of these elements, in the same method. Most of those were relaxed by a learned potential and then loosely by DFT, which in a few left the potential's cell as it was.", "In our tests the cohesive energies of 22 transition metals missed by 0.4 eV per atom on average, and a compound carries its elements' errors in proportion.", "The states at the Fermi level are averaged over about 0.1 eV.", "A label such as La1 counts that element's sites, in the structure's order.", "The formation energy is relative to double hcp La, fcc Rh and diamond Si.", "Our list of phases has no other structure of this formula, so none was compared."], "values": {"formation_energy_eV_per_atom": -0.958, "energy_above_hull_meV_per_atom": 53, "cohesive_energy_eV_per_atom": 5.55, "band_gap_eV": 0.0, "states_at_fermi_level_per_eV_per_atom": 0.63, "unenhanced_sommerfeld_coefficient_mJ_per_K2_per_mol_of_atoms": 1.48, "density_g_per_cm3": 6.19, "volume_Å3_per_atom": 21.9, "magnetic_order": "none", "dimensions_of_bonding": 3, "is_polar": false, "nearest_neighbours_Å": {"Rh–Si": 2.36, "La–Si": 3.16, "La–Rh": 3.18}, "neighbours": {"La1": "4 Rh at 3.18 Å and 8 Si (2 at 3.22, 4 at 3.29 and 2 at 3.33 Å)", "La2": "8 Si at 3.16 to 3.40 Å and 4 Rh (1 at 3.25, 2 at 3.30 and 1 at 3.31 Å)", "Rh": "3 Si (2 at 2.36 and 1 at 2.41 Å) and 6 La at 3.18 to 3.31 Å", "Si1": "2 Rh at 2.36 Å, 1 Si at 2.43 Å and 6 La at 3.21 to 3.37 Å", "Si2": "1 Rh at 2.41 Å, 2 Si at 2.44 Å and 6 La at 3.16 to 3.40 Å"}, "lowest_mixture_of_other_formulas": [{"formula": "La2RhSi3", "space_group": "P6/mmm", "share_of_atoms": 0.667, "formation_energy_eV_per_atom": -0.989, "structure_is_from": "the Materials Project"}, {"formula": "LaRhSi", "space_group": "P2_13", "share_of_atoms": 0.333, "formation_energy_eV_per_atom": -1.054, "structure_is_from": "the Materials Project"}], "energy_above_that_mixture_meV_per_atom": 53}, "structure": {"cell": {"a": 11.628, "b": 4.049, "c": 8.479, "beta": 99.09}, "sites": [["La", "2a", 0, 0, 0], ["La", "4i", 0.3322, 0, 0.3379], ["Rh", "4i", 0.3944, 0, 0.7258], ["Si", "4i", 0.0495, 0, 0.3843], ["Si", "4i", 0.2747, 0, 0.9326]], "relaxed_in": "r²SCAN", "before_relaxation": {"source": "a calculated one from the Alexandria database", "space_group": "C2/m", "cell": {"a": 11.556, "b": 4.081, "c": 8.457, "beta": 99.84}, "sites": [["La", "2a", 0, 0, 0], ["La", "4i", 0.3308, 0, 0.3382], ["Rh", "4i", 0.3946, 0, 0.7258], ["Si", "4i", 0.0473, 0, 0.3838], ["Si", "4i", 0.2733, 0, 0.933]]}}, "notes_on_the_results": {"notes": ["The relaxed crystal is itself among the listed phases, one from Alexandria.", "No lower state came from starting with parallel or opposed spins."]}, "run_times": {"relaxation_and_ground_state": ["The learned potential PET-MAD, first guess at the structure, which DFT may not use (9 atoms): 13 s on 4 vCPUs (Intel Xeon).", "r²SCAN single point, 3 runs (9 atoms): from 12 s (200 k-points, light settings) to 15 s (240 k-points, light settings) on 4 vCPUs (AMD EPYC), summing to 41 s.", "r²SCAN single point, 9 runs: from 8 s (9 atoms, 200 k-points, spin-polarised, light settings) to 28 s (18 atoms, 120 k-points, spin-polarised, light settings) on 16 vCPUs, summing to 2.1 min.", "r²SCAN relaxation (9 atoms, 200 k-points, 5 steps): 12 s on 16 vCPUs (AMD EPYC).", "r²SCAN single point with band energies (9 atoms, 240 k-points, bands at 347 k-points): 13 s on 16 vCPUs (AMD EPYC).", "Together these used 44 vCPU-minutes."]}}